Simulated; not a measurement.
{"formula": "HfGe", "space_group": "P6_3/mmc", "property": "orbital make-up of the electronic states", "method": {"name": "r²SCAN, with Löwdin's projections of the states", "program": "our DFT code", "known_error": "In our tests on 61 crystals, our DFT code and VASP agreed within 0.05 eV on a centre and 1 point on a share nine times in ten, but another choice of orbitals often changes a share by 10 to 60% of itself, and typically moves a centre by 0.1 eV, or by 0.3 for an early metal's d and 0.7 for a metal's p."}, "notes": ["Our DFT code projects the states on free atoms' orbitals, made orthogonal by Löwdin's method, and our own script averages over energy, so counts and shares are approximate.", "A shell's centre is the mean energy of the middle 80% of its filled states, over all its element's atoms, and its marks are the means around their 10% and 90% points. Its count includes its share of the bonds, so a formally empty shell has one too.", "Energies are from the Fermi level, and states are counted down to −17 eV. A shell may have gaps between its marks, so its centre is a mean and needn't be a level. Weight in a distant band can pull a mark far out, and the centre too.", "Densities of states are of both spins, and are converged to about 5%, except beside narrow peaks and in dips. Those at the Fermi level are averaged over about 0.1 eV, so beside a steep edge they take in its tail.", "The rest of the states lies in shells that aren't named, such as most elements' outer s, or in no orbital, as between the atoms. Most metals' empty p shells aren't projected on, so their neighbours' counts and shares take in part of that weight.", "These states are calculated without spin–orbit coupling, which would split Hf 5d."], "caution": "The crystal's structure or ground state is in some doubt; see the notes after the results.", "values": {"filled_shells": {"Hf 5d": {"electrons_per_atom": 3.1, "centre_eV": -2.95, "lower_mark_eV": -7.7, "upper_mark_eV": -0.9}, "Ge 4s": {"electrons_per_atom": 1.3, "centre_eV": -9.62, "lower_mark_eV": -11.3, "upper_mark_eV": -6.0}, "Ge 4p": {"electrons_per_atom": 3.0, "centre_eV": -3.55, "lower_mark_eV": -6.7, "upper_mark_eV": -2.0}}, "states_at_the_fermi_level_per_eV_per_atom": 0.12, "mean_states_per_eV_per_atom_in_ranges_from_the_fermi_level": {"−1.5 to 0 eV": 0.28, "−0.3 to 0 eV": 0.094, "0 to 0.3 eV": 0.17, "0 to 1.5 eV": 0.5}, "shares_at_the_fermi_level_percent": {"Hf 5d": 84, "Ge 4p": 11, "Ge 4s": 1, "the rest": 4}, "states_at_the_fermi_level_per_eV_per_atom_of_its_element": {"Hf 5d": 0.2, "Ge 4s": 0.002, "Ge 4p": 0.027}}, "structure": {"cell": {"a": 4.014, "c": 5.635}, "sites": [["Hf", "2c", "1/3", "2/3", 0.25], ["Ge", "2a", 0, 0, 0]], "relaxed_in": "r²SCAN", "starting_structure": "a calculated one from the Open Quantum Materials Database"}, "ground_state": {"method": "r²SCAN", "program": "our DFT code", "energy_above_hull_meV_per_atom": 38, "magnetic_order": "none"}, "notes_on_the_results": {"notes": ["Within 1.5 eV of the Fermi level the density of states, per eV and atom and averaged over about 0.1 eV, is highest (0.73) at +1.25 eV. Within 1.5 eV of the Fermi level it is lowest (0.087) at −0.10 eV.", "The remaining notes are on the crystal's structure and ground state.", "Another structure of this formula, one built by analogy with a form of ZrGe, in space group Pnma, lies 35 meV per atom below the crystal.", "Spin–orbit coupling takes the ground state's density of states at the Fermi level from 0.12 to 0.09 per eV per atom."]}, "run_times": {"this_property": ["Our DFT code, r²SCAN single point with density of states (4 atoms, 700 k-points, 4,332-point k-mesh for the density of states): 22 s on 4 vCPUs (AMD EPYC)."]}}